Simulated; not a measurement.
{"formula": "MnAu5Sb", "space_group": "P4/mmm", "property": "magnetic ground state among collinear orders", "method": {"name": "r²SCAN", "program": "dft", "known_error": "On metals of V to Ni other than oxides and halides in our tests, it told rightly whether a magnet has a net moment or is an antiferromagnet in 82 of 96, made strong magnets' net moments 14% too large on average, and gave moments to 13 of 22 that have no magnetic order. Its competing phases and elements may have used any of our builds. Put on one zero, their energies agreed within 0.13 meV per atom in nine of ten, but about one magnetic run in fifty ended in another state."}, "notes": ["The moments are spins alone, and a site's is that within a sphere whose radius is about 0.4 of its atom's shortest bond.", "A label such as Au2 counts that element's sites, in the structure's order.", "The values with spin–orbit coupling rest on a further run, with no atom moved and the spins started along c. All the others leave it out.", "Plain r²SCAN's moments in the antiferromagnetic metals that we tested were about right where the measured ones are large, but 1 to 2 μB too high where those are about 2 μB or less. Plain r²SCAN also gives moments, small or large, to many metals that have no magnetic order."], "caution": "Some of these results are doubtful; see the notes after them.", "values": {"magnetic_order": "antiferromagnetic", "kind_of_order_is_decided_in_this_method": true, "net_moment_μB_per_formula_unit": 0.0, "site_moments_μB": {"Mn": [4.38, -4.38], "Au2": [0.03, -0.03, 0.0]}, "with_spin_orbit": {"sizes_of_spin_moments_μB": {"Mn": 4.36}}, "without_it_on_the_same_k_points": {"sizes_of_spin_moments_μB": {"Mn": 4.37}}, "list_of_orders": [{"order": "the ground state's order (spins opposed in half of the Mn–Mn pairs at 4.11 Å and none at 8.10 Å)", "energy_meV_per_magnetic_atom": -19.8}, {"order": "spins opposed in half of the Mn–Mn pairs at 4.11 Å and all at 8.10 Å", "energy_meV_per_magnetic_atom": -9.6}, {"order": "parallel spins", "energy_meV_per_magnetic_atom": 0}, {"order": "spins opposed in none of the Mn–Mn pairs at 4.11 Å and all at 8.10 Å", "energy_meV_per_magnetic_atom": 14.1}, {"order": "spins opposed in all of the Mn–Mn pairs at 4.11 Å and none at 8.10 Å", "energy_meV_per_magnetic_atom": 27}]}, "structure": {"cell": {"a": 4.092, "c": 8.156}, "sites": [["Mn", "1a", 0, 0, 0], ["Au", "1c", 0.5, 0.5, 0], ["Au", "4i", 0, 0.5, 0.2485], ["Sb", "1d", 0.5, 0.5, 0.5]], "relaxed_in": "r²SCAN", "starting_structure": "a calculated one from the Alexandria database"}, "ground_state": {"method": "r²SCAN", "program": "dft", "energy_above_hull_meV_per_atom": 84}, "notes_on_the_results": {"notes": ["By their coarse meshes of k-points, the list's energies can be several meV off.", "Spins are opposed in half of the Mn–Mn pairs at 4.09 Å and in all at 5.79 Å. The spins form alternating (100) layers, 4.1 Å apart.", "This is the lowest state found from six collinear starts. The list's distances and energies, per Mn, are from rougher runs with fewer k-points, on the structure relaxed from parallel spins. With the two compared states relaxed and with the full k-points, this state lies 9.4 meV per Mn below parallel spins. The list leaves out further states, from +35 up.", "In its magnetic order, a distortion strains the crystal by up to 0.2%, which is averaged out in the structure that is given."]}}